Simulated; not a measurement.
{"formula": "Cu3P4S3Br3", "space_group": "Pnma", "property": "point defect", "of": {"defect": "Br vacancy", "site": ["Br", "8d", 0.1959, 0.0488, 0.836]}, "method": {"name": "DD-RSH-CAM supercell at one k-point, with the atoms held where r²SCAN left them after a search in PBEsol, and corrected for its size", "program": "VASP 6.6.1, with our DFT code for the band gap and the permittivities, and pydefect 0.10.1 for the correction", "known_error": "Seven anion vacancies' levels were 0.2 eV from measured ones on average."}, "notes": ["Only the nearest neighbours are listed, so longer bonds may be left out.", "The remaining notes are on the crystal's structure and ground state.", "r²SCAN binds monovalent Cu in halides too weakly against divalent Cu and the metal, by 0.3 to 0.5 eV for each Cu atom in our tests against measurement. So it makes the real CuCl, CuBr and CuI unstable, and halides with less Cu too stable.", "r²SCAN puts Cu's and Ag's filled d levels too high, so such a compound's gap is typically 0.6 to 1.1 eV too narrow, and can close."], "caution": "Some of these results are doubtful; see the notes after them.", "values": {"host_band_gap_eV": 3.67, "stable_charges": null, "transition_levels": [{"charges": "+1/-1", "above_valence_band_eV": null, "below_conduction_band_eV": null}]}, "structure": {"cell": {"a": 18.899, "b": 9.852, "c": 6.611}, "sites": [["Cu", "4c", 0.1335, 0.25, -0.0224], ["Cu", "8d", 0.1843, 0.0172, 0.4688], ["P", "4c", 0.0232, 0.25, 0.8982], ["P", "4c", 0.3508, 0.25, 0.5622], ["P", "8d", 0.1147, 0.6345, 0.3373], ["S", "4c", 0.4415, 0.25, 0.3818], ["S", "8d", 0.0086, 0.5856, 0.2837], ["Br", "4c", 0.1566, 0.25, 0.3414], ["Br", "8d", 0.1959, 0.0488, 0.836]], "relaxed_in": "r²SCAN", "starting_structure": "a calculated one from the Materials Project"}, "ground_state": {"method": "r²SCAN", "program": "our DFT code", "energy_above_hull_meV_per_atom": 14, "magnetic_order": "none"}, "notes_on_the_results": {"notes": ["Charges from +3 to −1 were calculated, in a supercell of 104 atoms whose images lie 11.9 Å apart. There, at one mean-value k-point, away from Γ, VASP relaxed 16 defect structures with PBEsol, and then, with r²SCAN, the best at each charge that the defect held. A relaxation stops, often at its first step in the second functional, once it is predicted to gain under 4 meV more in the first or 8 meV in the second, and that gain is counted. One that runs out of steps may have up to 50 meV left. The size correction (after Kumagai and Oba) uses a static permittivity of 5.8 to 7.4 by axis. Of two sites it is on the one that is lowest at a charge of +1, by 0.00 eV in PBEsol. Its other charges were started only there, and on another site its levels may differ.", "VASP then ran DD-RSH-CAM on three of the defect's structures and on the perfect cell, with the atoms held. Those are the states that were stable in r²SCAN or might become so, and the hybrid hasn't tested any other charge. The valence-band top is the perfect cell's highest level, moved by r²SCAN's step from its k-point to the true top, and the gap of 3.7 eV is DD-RSH-CAM's by our DFT code. DD-RSH-CAM's share of exact exchange falls from 100% at short range to 19% at long range, which is the inverse of the crystal's electronic permittivity, and is half way between at 0.4 Å. In our tests DD-RSH-CAM gives Cu₂O its measured gap, but makes those of CuCl, CuBr and CuI 0.5 to 0.8 eV too wide.", "As the Fermi level rises through the gap, the defect's charge seems to go from +1 to −1. (+1/−1) isn't settled: at a charge of 0, no state was found that holds its electron, but with a calculated band mass of 1.9 free-electron masses that would be bound too tightly for a hydrogen-like model. Whatever that state's energy, the charges +1 and −1 cross 3.09 eV above the valence-band top and 0.57 eV below the conduction-band bottom, so the donor level is at least that deep. The charge of −1 may not be stable at all, since the state at a charge of 0 may lie lower.", "Counting from the valence-band top, the study from r²SCAN's energies, in HSE06's gap of 2.7 eV, has (+1/−1) at 1.86 eV. That puts (+1/−1) 0.85 eV below HSE06's conduction-band bottom.", "At a charge of +1, its 3 nearest Cu (at first 2.46 to 2.51 Å away) move about 0.65 Å outwards. At a charge of −1, one Cu atom nearby moves 1.5 Å towards the site, and then has 1 P at 2.30 Å and 2 Cu at 2.42 Å, while 2 other Cu atoms move 0.8 to 1.0 Å towards the site.", "At a charge of −1, DD-RSH-CAM leaves a force of 0.8 eV/Å, net of any in the perfect cell, on an atom, so that state might gain up to some tenths of an eV by relaxing.", "These further numbers aren't settled. By DD-RSH-CAM's own states, at +1, 0 and −1, (+1/0) lies 0.25 eV inside the conduction band."]}, "run_times": {"this_property": ["Our DFT code, r²SCAN DFPT permittivity and Born charges with their ground state (52 atoms, 12 k-points, further k-points of its own for the field's response): 3.5 min on 16 vCPUs (AMD EPYC).", "Our DFT code, RPA@r²SCAN dielectric matrix at one q-point with its ground state (52 atoms, 2 k-points, 5,135 empty bands, 100 eV screening cutoff): 11 min on 16 vCPUs (AMD EPYC).", "Our DFT code, DD-RSH-CAM single point (52 atoms, 4 k-points): 4.8 min on 32 vCPUs (Intel Xeon).", "Our DFT code, DD-RSH-CAM's screened stand-in single point with band energies (52 atoms, 4 k-points, bands at 1 k-point): 8.2 min on 32 vCPUs (Intel Xeon).", "Our DFT code, r²SCAN single point (52 atoms, 8 k-points): 27 s on 4 vCPUs (AMD EPYC).", "Our DFT code, HSE06 single point with band energies (52 atoms, 4 k-points, bands at 1 k-point): 3.5 min on 32 vCPUs (AMD EPYC).", "Our DFT code, r²SCAN single point with band energies (52 atoms, 30 k-points, bands at 4 k-points): 26 s on 16 vCPUs (AMD EPYC).", "Our DFT code, r²SCAN DFPT Γ-point phonons, permittivity and Born charges with their ground state (52 atoms, 12 k-points, further k-points of its own for the field's response): 5.8 min on 16 vCPUs (AMD EPYC).", "pydefect, finite-size charge corrections, 17 runs: 2 to 3 s each on 4 vCPUs (AMD EPYC), summing to 49 s.", "Its runs, timed or not, include those on the perfect crystal, and the semilocal search for the defect's structures."]}}